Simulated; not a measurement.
{"formula": "BaAg4Cu3F12", "space_group": "Im-3", "property": "band gap", "method": {"name": "HSE06, without phonons or spin–orbit coupling", "program": "dft", "known_error": "In our tests on 44 magnetic insulators of 3d metals, HSE06 missed the measured gap, mostly an edge of absorption, by 0.7 eV on average, and was usually too wide."}, "notes": ["The least direct gap is taken within one spin.", "Excitations within a partly filled d shell can absorb light far below this gap.", "The remaining notes are on the crystal's structure and ground state.", "r²SCAN can choose the wrong magnetic order, or give one to a crystal that really has none."], "caution": "The crystal's structure or ground state is in some doubt; see the notes after the results.", "structure": {"cell": {"a": 8.419}, "sites": [["Ag", "8c", 0.25, 0.25, 0.25], ["Ba", "2a", 0, 0, 0], ["Cu", "6b", 0, 0.5, 0.5], ["F", "24g", 0, 0.1493, 0.3318]], "relaxed_in": "r²SCAN", "starting_structure": "a calculated one from the Alexandria database"}, "values": {"band_gap_eV": 3.07, "gap_type": "between opposite spins", "valence_top_at": "Γ", "conduction_bottom_at": "Γ", "least_direct_gap_eV": 3.12, "least_direct_gap_at": "Γ", "sizes_of_the_largest_moments_within_atomic_spheres_μB": {"Cu": 0.8}}, "ground_state": {"method": "r²SCAN", "program": "dft", "energy_above_hull_meV_per_atom": 92, "band_gap_eV": 0.93, "magnetic_order": "ferromagnetic", "kind_of_order_is_decided_in_this_method": false}, "notes_on_the_results": {"notes": ["The valence top is in the minority spin, and the conduction bottom in the other.", "The remaining notes are on the crystal's structure and ground state.", "The magnetic order is undecided, since the lowest states are too close to rank with confidence.", "The gap depends on the order: in r²SCAN and on the same k-points, another state, with opposed spins and no net moment, has a gap that is 0.12 eV wider."]}, "run_times": {"this_property": ["HSE06 single point with band energies (20 atoms, 3×3×3 k-mesh, bands at 3 k-points, spin-polarised): 46 s on 16 vCPUs (AMD EPYC)."]}}